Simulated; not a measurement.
{"formula": "Ba3CoSn2O9", "space_group": "P-3m1", "property": "band gap and magnetic moments under pressure", "method": {"name": "r²SCAN+U (U = 2.3 eV on Co), from cells of slightly less and more volume with the shape and atoms relaxed, at 0 K", "program": "dft", "known_error": "In our tests of r²SCAN on nine mostly stiff crystals without moments, the gap's dE/d ln V was on average 1.0 eV from the measured one and its dE/dP 7 meV per GPa, though a soft crystal's error per GPa can be many times that, and those tests say nothing of a magnet's slopes."}, "notes": ["The slopes leave out spin–orbit coupling, which can change them.", "The remaining notes are on the crystal's structure and ground state.", "In our tests on oxides, the gap in r²SCAN with a U missed measured ones by 0.5 eV on average, and was about as often too wide as too narrow.", "r²SCAN+U can choose the wrong magnetic order, or give one to a crystal that really has none."], "caution": "The crystal's structure or ground state is in some doubt; see the notes after the results.", "structure": {"cell": {"a": 5.767, "c": 7.069}, "sites": [["Ba", "1a", 0, 0, 0], ["Ba", "2d", "1/3", "2/3", 0.3385], ["Co", "1b", 0, 0, 0.5], ["Sn", "2d", "1/3", "2/3", 0.8301], ["O", "3e", 0.5, 0, 0], ["O", "6i", 0.1628, 0.8372, 0.6615]], "relaxed_in": "r²SCAN+U (U = 2.3 eV on Co)", "starting_structure": "a calculated one from the Alexandria database"}, "values": {"gap_slope_with_pressure_meV_per_GPa": 10.1, "gap_slope_with_log_volume_eV": -1.56, "least_direct_gap_slope_with_log_volume_eV": -1.49, "log_moment_slope_with_log_volume": -0.02, "hydrostatic_bulk_modulus_GPa": 154}, "ground_state": {"method": "r²SCAN+U", "program": "dft", "energy_above_hull_meV_per_atom": 93, "band_gap_eV": 0.64, "band_gap_with_spin_orbit_eV": 0.63, "magnetic_order": "antiferromagnetic", "kind_of_order_is_decided_in_this_method": false}, "notes_on_the_results": {"notes": ["With 2% less and more volume (steps of 0.02 in ln V), and the shape and atoms relaxed, in the same magnetic order, the pressure changes by +3.23 and −2.94 GPa, which is a bulk modulus of 154 GPa. Each 1% of volume changes a by 0.33% and c by 0.34%.", "The r²SCAN+U gap changes by +28 meV when squeezed and by −34 meV when stretched, so dE/d ln V is −1.56 eV and dE/dP is 10.1 meV per GPa.", "The least direct gap changes by +26 meV when squeezed and by −33 meV when stretched, so its dE/d ln V is −1.49 eV and its dE/dP is 9.6 meV per GPa.", "The integral of the spin density's size, which is 0.32 μB per atom, changes by +0.03% when squeezed and by −0.04% when stretched, so d ln m/d ln V is −0.02.", "The remaining notes are on the crystal's structure and ground state.", "A non-collinear magnetic order, of which none was calculated, is likely to be lower."]}, "run_times": {"this_property": ["r²SCAN+U relaxation in a fixed cell, 7 runs (30 atoms, 96 k-points, spin-polarised): from 24 s (2 steps) to 1.9 min (3 steps) on 16 vCPUs, summing to 8.1 min.", "r²SCAN+U single point with band energies, 3 runs (30 atoms, 96 k-points, bands at 34 k-points, spin-polarised): 33 to 52 s each on 16 vCPUs, summing to 2.0 min.", "Together these used 2.7 vCPU-hours."]}}